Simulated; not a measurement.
{"step": "SiH3CH3* → CH3* + SiH3*", "covered_by": "CH2CHCH2*, 6 in the cell, or 5.2 a nm²", "face": "NiSi₂(111)", "about": "Part of a network of reactions for the thermal atomic layer deposition of NiSi2 on itself. The slab was cut from the crystal at rev-vdW-DF2's lattice (a = 5.437 Å), and is 10.9 Å thick, with its lowest 50% of atoms held and Si outermost. In rev-vdW-DF2 it had the lowest surface energy of 18 endings of 9 low-index faces that aren't polar, each in its smallest cell, at chemical potentials midway between those of the film's equilibria with its two neighbouring solids. In rev-vdW-DF2's tests of this slab with Cl, CO and an adatom, a finer k-mesh than the energies' moved an energy of adsorption by up to 0.02 eV (2.5%), a wider cell (where the site was the same) by 0.009 eV (1.1%), and more held layers by 0.01 eV (1.2%), where the percentages are of those energies' mean size.", "method": "Plane-wave PAW DFT in our DFT code. rev-vdW-DF2 made the structures and vibrations, from starts that learned potentials proposed, and r²SCAN+rVV10, optB88-vdW and RPBE are single points on those structures. optB88-vdW is close kin to rev-vdW-DF2, so their agreement shows little. RPBE has no dispersion, so it binds large fragments too weakly, to the slab and to each other. A star marks what is adsorbed. Energies are electronic, with no zero-point energy unless they say so. PET-MAD ran with D3 dispersion. The slab is Ni36Si72, with its lowest 54 atoms held, in a cell of 1.15 nm² by 30 Å, with a dipole correction. Its k-mesh is 2×2 shifted for structures and 3×3 shifted for energies, which are extrapolated from a Gaussian smearing of 0.2 eV. Each energy had a search for lower electronic states. rev-vdW-DF2's also tested for a magnet, and the other methods have spin only where it found one. In a bond or a structure the slab's atoms are marked (s) and the layer's (l), and z is from the slab's highest atom under the layer alone. Atoms count as bonded within 1.22 times the sum of their covalent radii plus 0.1 Å, and hollows of different stacking aren't told apart. Wavenumbers are with the slab held still, so by the reduced mass the stretch of a bond to one of its atoms is too low, by up to about half where that atom is much the lighter. The layer is held still too, so the stretch of a heavy atom's bond to one of its light atoms can be several times too low. The layer's copies are spectators, and whatever the equation names is added to them. Every structure has that same count, which stay whole on the slab but are arranged anew, and its energy is taken against the layer alone, as its own search arranged it, which needn't be the lowest way. What is added can squeeze the spectators into the rest of a small cell, which can cost more than on a wide face at this coverage. Only a metal atom that is added, bare or in a complex, may bond to spectators, and not if one of its ligands is their like. Any other bond to one counts as another species, and so as another step. Whether such a layer would form, or last at a process's temperature, isn't tested here. Each reactant and product is at its lowest found, in a cell of its own with the whole layer. But SiH3CH3* was sought by landing the free molecule, so a lower form may lie behind a barrier. A path may pass through such a form, and the values still count from the given one.", "the_layer_alone_in_rev-vdW-DF2": {"copies_by_their_bonds": {"C to 1 Si": 4, "C to 1 Si (×3)": 2}, "it_rebuilds_the_face": "It moves atoms of the slab by up to about 0.9 Å."}, "search": "The learned potential PET-MAD began 18 scans and 40 guesses with the bonds half made, tried tops in 112 further arrangements of the spectators, and refined the lowest. DFT tried 2 of its lowest paths, and a lower one may exist. Moves between sites, of the spectators too, are taken to be faster than the step.", "known_errors": ["Against 15 barriers of small molecules on Ru, Rh, Ir and NiAl, derived from measurements (three are those of functionals that match molecular beams, one of them RPBE), the mean absolute error was 0.41 eV (46% of the mean size) in rev-vdW-DF2, 0.50 (55%) in r²SCAN+rVV10, 0.35 (39%) in optB88-vdW and 0.16 (18%) in RPBE. On average rev-vdW-DF2 put the 7 from the gas 0.56 eV (77%) too low, the 5 splittings on the surface 0.29 eV (31%) too low and the 3 recombinations 0.28 eV (22%) too high. In rev-vdW-DF2, 29 differences between them of over 0.2 eV (0.87 on average) were 58% off, and 86% had the right sign. So rev-vdW-DF2 missed our pass mark (0.2 eV and 25%, with differences under 50% off and 85% right in sign). RPBE met it. Trends between faces are barely tested. No measured case had a halogen, a precursor or a large ligand, or was on Mo or a silicide.", "That check is of clean faces. Among spectators only two values were checked, water's binding among O on Ru and CO's barrier to burning among O on Rh (with 0.44 of a layer, against the measured 0.5), and the mean absolute error was 0.18 eV (20% of the mean size) in rev-vdW-DF2, 0.33 (37%) in r²SCAN+rVV10, 0.18 (21%) in optB88-vdW and 0.27 (30%) in RPBE. These are too few for a pass.", "A lower arrangement may exist. A fragment that is no step's reactant has seldom had such a start.", "Of 161 random states and tops on covered faces, a search twice as long from another seed found one lower by over 0.1 eV for 29 (18%), by 1.12 eV at most, and only a higher one for 25. It found one for 1 of the 2 that had none.", "In 14 random cases with no spin in the narrower cells, VASP's r²SCAN+rVV10 gave the saddles' heights over their two ends within 0.008 eV of this program's on average (1.0% of their mean size), and 0.04 eV at worst."], "outcome": "The top is a saddle that was converged on DFT's forces, with a negative curvature along its mode. DFT relaxations from its two sides gave the structures before and after it. Those could stop at 0.05 eV/Å, so either may be a shelf and no true minimum.", "top_above_the_reactants_eV": {"covered": {"r²SCAN+rVV10": 3.23, "optB88-vdW": 3.53, "RPBE": 4.12}, "clean": {"rev-vdW-DF2": 1.59, "r²SCAN+rVV10": 1.58, "optB88-vdW": 1.68, "RPBE": 1.82}}, "top_above_the_free_molecule_eV": {"covered": {"r²SCAN+rVV10": 2.94, "optB88-vdW": 3.11, "RPBE": 4.26, "signs": "agree"}, "clean": {"rev-vdW-DF2": 1.31, "r²SCAN+rVV10": 1.3, "optB88-vdW": 1.33, "RPBE": 1.96}}, "top_above_the_products_eV": {"covered": {"r²SCAN+rVV10": 3.35, "optB88-vdW": 3.33, "RPBE": 3.17}, "clean": {"rev-vdW-DF2": 2.45, "r²SCAN+rVV10": 2.67, "optB88-vdW": 2.51, "RPBE": 2.49}}, "reaction_energy_eV": {"covered": {"rev-vdW-DF2": 0.14, "r²SCAN+rVV10": -0.12, "optB88-vdW": 0.2, "RPBE": 0.95, "range": "1.07 eV, 304% of their mean size (0.32 eV without RPBE)", "signs": "differ"}, "clean": {"rev-vdW-DF2": -0.86, "r²SCAN+rVV10": -1.09, "optB88-vdW": -0.84, "RPBE": -0.67}}, "rise_of_the_top_from_the_clean_face_eV": {"r²SCAN+rVV10": 1.63, "optB88-vdW": 1.78, "RPBE": 2.3, "signs": "agree"}, "rates": {"about": "By transition-state theory, at kT/h over the highest in free energy of the top and the two sides, with no tunnelling, diffusion or count of equivalent paths. Where two fragments meet, a constant is per site, and is to be multiplied by both coverages. The adsorbate's atoms vibrate harmonically on a rigid slab, with imaginary modes and those under 50 cm⁻¹ raised to that, which understates the entropy of what is loosely bound. They leave out the layer's own vibrations and the entropy of its arrangements.", "°C": [200, 300, 400], "forward": {"rev-vdW-DF2_zero_point_change_to_the_top_eV": -0.02, "rev-vdW-DF2_prefactor_over_the_top_at_300_°C_per_s": "2.7e+10", "log10_rate_constant_per_s": {"rev-vdW-DF2": [-24.8, -18.7, -14.4], "r²SCAN+rVV10": [-23.7, -17.8, -13.6], "optB88-vdW": [-26.9, -20.4, -15.9], "RPBE": [-33.2, -25.6, -20.2], "range_without_RPBE": [2.6, 2.3]}}, "backward": {"rev-vdW-DF2_zero_point_change_to_the_top_eV": -0.03, "rev-vdW-DF2_prefactor_over_the_top_at_300_°C_per_s": "5.8e+12", "log10_rate_constant_per_s": {"rev-vdW-DF2": [-21.0, -15.1, -10.9], "r²SCAN+rVV10": [-22.7, -16.4, -12.1], "optB88-vdW": [-22.5, -16.3, -12.0], "RPBE": [-20.7, -14.9, -10.7], "range": [2.0, 1.5, 1.4], "range_without_RPBE": [1.7, 1.3, 1.2]}}, "from_the_gas": {"about": "Of an ideal gas that is trapped at every collision, and then either leaves or takes this step, on 15 sites a nm². It assumes a free way to where the path begins, which may be a ready hole in the layer, so the real chance may be orders of magnitude lower.", "collisions_per_site_and_s_at_10_Pa": [12000.0, 11000.0, 10000.0], "log10_chance_per_collision_if_the_way_in_is_free": {"rev-vdW-DF2": [-36.7, -31.0, -26.9], "r²SCAN+rVV10": [-35.7, -30.1, -26.1], "optB88-vdW": [-37.6, -31.7, -27.5], "RPBE": [-49.9, -41.8, -36.1], "range": [14.2, 11.7, 10.0], "range_without_RPBE": [1.9, 1.6, 1.4]}}}, "in_rev-vdW-DF2": {"apart": {"SiH3CH3*": "it lies clear of the slab", "CH3*": "C to 1 Si", "SiH3*": "Si to 1 Si"}, "along_the_path": {"before": {"eV_against_the_top_on_the_structures_mesh": -2.14, "parting_C1–Si5_Å": 1.88, "bonded": "it lies clear of the slab"}, "top": {"eV_against_the_top_on_the_structures_mesh": 0.0, "parting_C1–Si5_Å": 2.23, "bonded": "C to 1 Si; Si to 1 Si"}, "after": {"eV_against_the_top_on_the_structures_mesh": -1.74, "parting_C1–Si5_Å": 3.44, "bonded": "C to 1 Si; Si to 1 Si"}}, "at_the_top": {"bonds_to_the_slab_Å": {"C1–Si(s)": [2.42], "Si5–Si(s)": [2.69]}, "own_bonds_Å": {"C1–H2": 1.09, "C1–H3": 1.09, "C1–H4": 1.09, "C1–Si5": 2.23, "Si5–H6": 1.52, "Si5–H7": 1.5, "Si5–H8": 1.5}, "bader_charge_e": -0.12, "bader_charges_e": {"C1": -0.47, "H2": 0.07, "H3": 0.05, "H4": 0.04, "Si5": 2.1, "H6": -0.63, "H7": -0.64, "H8": -0.65}, "work_function_eV": {"the_layer_alone": 3.99, "with_it": 4.19}, "wavenumbers_cm-1": "520i 99 154 158 218 241 266 353 534 562 719 790 849 914 933 995 1254 1354 1995 2090 2109 2987 3148 3190", "to_the_nearest_spectators_Å": ["H6–H(l) 2.35", "H3–H(l) 2.37", "Si5–H(l) 2.67"], "structure_Å": "C1 0.00 0.00 1.42; H2 -0.92 -0.47 1.09; H3 0.52 -0.45 2.27; H4 0.59 0.65 0.79; Si5 -1.16 1.78 2.13; H6 -1.93 3.08 2.14; H7 -0.02 2.20 3.01; H8 -2.09 0.92 2.94; Si(s) 0.67 -1.16 -0.59; Si(s) -1.26 2.16 -0.53; H(l) -1.86 5.32 1.45; H(l) -0.34 -2.08 3.75; H(l) -3.66 2.32 1.38"}}, "notes": ["The two faces' tops are bound in unlike ways, so their difference includes a change of path.", "In RPBE the reactant lies above the free molecule at this structure, so barriers and rates from that state mean little there."], "notes_on_the_results": {"doubts": ["SiH3CH3*, with the layer, moves an atom of the slab by about 0.92 Å, so it doesn't simply lie on the face as that was cut.", "CH3*, with the layer, moves an atom of the slab by about 1.18 Å, so it doesn't simply lie on the face as that was cut.", "SiH3*, with the layer, moves an atom of the slab by about 1.04 Å, so it doesn't simply lie on the face as that was cut."]}, "run_times": ["a search for a fragment's layers with the learned potential PET-MAD (196 atoms): 9,263 s on 16 vCPUs (AMD EPYC).", "anneals by molecular dynamics, and relaxations with a learned potential, and not DFT (156 atoms): 119 s on one shared H100.", "relaxations with a learned potential, and not DFT (156 atoms): 1 s on one shared H100.", "rev-vdW-DF2 relaxation of a slab in our DFT code, 5 runs (156 atoms): 159 to 481 s each on 16 vCPUs (AMD EPYC, Intel Xeon).", "rev-vdW-DF2 single point on a slab in our DFT code, with a search for lower electronic states, 3 runs (156 to 164 atoms): 41 to 695 s each on 16 vCPUs (AMD EPYC, Intel Xeon).", "a search for a fragment's poses with the learned potential PET-MAD (116 atoms): 370 s on 16 vCPUs (AMD EPYC).", "a search for a step's saddles with the learned potential PET-MAD, 2 runs (116 to 164 atoms): 2,774 to 5,191 s each on 16 vCPUs (AMD EPYC).", "a search for a fragment's poses among spectators with the learned potential PET-MAD (164 atoms): 2,464 s on 16 vCPUs (Intel Xeon).", "rev-vdW-DF2 search for a saddle and its ends in our DFT code, with the learned potential PET-MAD choosing the steps (164 atoms): 2,545 s on 16 vCPUs (AMD EPYC).", "r²SCAN+rVV10 single point on a slab in our DFT code, with a search for lower electronic states, 2 runs (156 to 164 atoms): 301 to 332 s each on 16 vCPUs (AMD EPYC, Intel Xeon).", "optB88-vdW single point on a slab in our DFT code, with a search for lower electronic states, 2 runs (156 to 164 atoms): 101 to 160 s each on 16 vCPUs (AMD EPYC, Intel Xeon).", "RPBE single point on a slab in our DFT code, with a search for lower electronic states, 2 runs (156 to 164 atoms): 98 to 156 s each on 16 vCPUs (AMD EPYC, Intel Xeon).", "rev-vdW-DF2 force constants of an adsorbate by finite differences in our DFT code, 2 runs (164 atoms): 497 to 706 s each on 16 vCPUs (AMD EPYC, Intel Xeon)."]}